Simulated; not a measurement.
{"formula": "Bi2SeS2", "space_group": "R-3m", "property": "refractive index and optical absorption", "method": {"name": "r²SCAN+rVV10 by independent particles, moved to HSE06's gap, without excitons, local fields, phonons or spin–orbit coupling", "program": "dft", "known_error": "In our test on PbTe, whose gap spin–orbit coupling nearly closes, this method falsely made it a solar cell of 28% efficiency."}, "notes": ["Local fields would lower the index and the absorption most for light polarised perpendicular to its layers. In our tests on four layered semiconductors, that index less the one within the layers was 0.2 to 0.6 too high, so a large birefringence may be half the real one, and a small one many times too small or of the wrong sign. If p, d or f levels of Bi form a band edge, spin–orbit coupling mixes them, which can brighten a weak or forbidden transition, though not one that parity forbids.", "The onsets share the error of HSE06's gap. In our tests on 56 compounds of Tl, Pb or Bi, HSE06 without spin–orbit coupling missed the measured gap by 0.5 eV on average, and was usually too wide.", "The remaining notes are on the crystal's structure and ground state.", "The ground state's two gaps alone don't show whether spin–orbit coupling has inverted the bands.", "Without spin–orbit coupling, the gap in r²SCAN+rVV10 of a compound of Pb, Bi or Po can be far wider than the real one, as it is in PbTe and Bi₂Te₃.", "With spin–orbit coupling a gap in r²SCAN+rVV10 is usually too narrow, unless the bands are inverted, so it needn't be nearer the real one than the gap without."], "caution": "Some of these results are doubtful; see the notes after them.", "structure": {"cell": {"a": 4.065, "c": 28.453}, "sites": [["Bi", "6c", 0, 0, 0.4027], ["Se", "3a", 0, 0, 0], ["S", "6c", 0, 0, 0.2147]], "relaxed_in": "r²SCAN+rVV10", "starting_structure": "a calculated one from the Alexandria database"}, "values": {"refractive_index_at_long_wavelengths": 3.7, "electronic_permittivity": 13.7, "refractive_index_at_589_nm": 4.84, "refractive_index_at_589_nm_by_polarisation": {"across c": 4.96, "along c": 4.61}, "birefringence_at_long_wavelengths": 0.213, "birefringence_at_589_nm": 0.35, "abbe_number": null, "onset_of_direct_absorption_at_1_per_μm_eV": 1.84, "onset_above_band_gap_eV": 0.49, "onset_of_direct_absorption_at_10_per_μm_eV": 2.23, "direct_absorption_at_589_nm_per_μm": 7.2, "efficiency_of_an_ideal_solar_cell_0.5_μm_thick_by_direct_absorption_percent": 22.1}, "ground_state": {"method": "r²SCAN+rVV10", "program": "dft", "energy_above_hull_meV_per_atom": 42, "magnetic_order": "none"}, "notes_on_the_results": {"notes": ["Spin–orbit coupling takes much of HSE06's gap, so this spectrum, which lacks it, may be far from the real one.", "Every transition is moved up by 0.29 eV, which makes the least direct gap 1.35 eV, as in HSE06. That is also its band gap.", "The transition across r²SCAN+rVV10's least direct gap, at Γ, is weak: its Kane energy 2|p|²/m is 0.19 eV, as a mean over polarisations (0.00 across c and 0.58 along c). The first transition at that point whose mean Kane energy is 1 eV or more lies 1.00 eV higher.", "Direct absorption that is under 1 per μm, but can still matter in a thick piece, begins at the least direct gap of 1.35 eV.", "Up to 8 eV, the mean ε₂, smoothed, has peaks of 35 at 3.3 eV and 3.1 at 6.9 eV.", "Light of 589 nm lies above the direct gap, so the index there is the real part of a complex one, which we haven't tested and which can change fast with the wavelength. The mean index rises by 0.6816 from 656 to 486 nm, for an Abbe number of 5.6, which doesn't count, since the crystal absorbs at or near those wavelengths.", "Sunlight (AM1.5G) offers 34.8 mA/cm² above the band gap of 1.35 eV, of which a film 500 nm thick on a mirror, with no reflection at its front, absorbs 23.1. With only the radiative loss of a perfect absorber with that gap, a film's efficiency would be 22.1%.", "Spin–orbit coupling, which is left out, narrows the least direct gap by 0.74 eV, and may move the onsets by as much. The absorption at 589 nm could then be much stronger. A solar cell's efficiency could be far from this one."]}, "run_times": {"this_property": ["HSE06 single point with band energies (5 atoms, 121 k-points, bands at 5 k-points): 58 s on 16 vCPUs (AMD EPYC).", "r²SCAN+rVV10 single point with independent-particle optics, 2 runs (5 atoms, 121 k-points): 11 s (1 k-point for the optics, 9 empty bands) and 39 s (25 empty bands) on 4 vCPUs (AMD EPYC).", "Together these used 19 vCPU-minutes."]}}